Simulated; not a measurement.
{"formula": "Ho2RuB6", "space_group": "Pbam", "property": "plasma frequency and Fermi velocity", "method": {"name": "r²SCAN", "program": "Our DFT code and BoltzTraP2 26.3.1", "known_error": "In our tests on 28 metals, its plasma frequencies missed the measured ones by 13% in the median and were mostly too high, most of all in the magnets Fe and FeSn, at 1.7 and 2.6 times the measured."}, "notes": ["BoltzTraP2 interpolated the bands from 1716 irreducible k-points. The sums over the Fermi surface are at 300 K, without spin–orbit coupling. The plasma frequency is Drude's, unscreened. All electrons are taken to have one mean free path λ, which isn't calculated. Correlations that make electrons heavier are left out.", "The remaining notes are on the crystal's structure and ground state.", "Ho is calculated as trivalent, with its 4f electrons held in the core, so their moment and levels are left out. Its PAW file is pslibrary's, regenerated with an added f projector that was set by agreement with VASP."], "values": {"plasma_frequency_eV": 1.66, "rms_fermi_velocity_1e5_m_per_s": 3.6, "resistivity_times_mean_free_path_1e-16_ohm_m2": 69.3, "lowest_plasma_frequency_eV": 1.21, "highest_plasma_frequency_eV": 1.87, "resistivity_times_mean_free_path_along_best_axis_1e-16_ohm_m2": 56.8, "resistivity_times_mean_free_path_along_worst_axis_1e-16_ohm_m2": 110}, "structure": {"cell": {"a": 9.098, "b": 11.461, "c": 3.64}, "sites": [["Ho", "4g", 0.0562, 0.1272, 0], ["Ho", "4g", 0.1777, 0.4141, 0], ["Ru", "4g", 0.1378, 0.6789, 0], ["B", "4h", 0.0166, 0.2872, 0.5], ["B", "4h", 0.0537, 0.5672, 0.5], ["B", "4h", 0.1104, 0.9695, 0.5], ["B", "4h", 0.132, 0.8147, 0.5], ["B", "4h", 0.2093, 0.2336, 0.5], ["B", "4h", 0.2476, 0.58, 0.5]], "relaxed_in": "r²SCAN", "starting_structure": "a calculated one from the Materials Project"}, "ground_state": {"method": "r²SCAN", "program": "our DFT code", "energy_above_hull_meV_per_atom": 0, "magnetic_order_without_4f_moments": "none"}, "notes_on_the_results": {"notes": ["The plasma frequency is 1.87 eV along a, 1.83 along b and 1.21 along c, with a root mean square of 1.66. On their own k-mesh, these sums have 0.086 states per eV and atom at the Fermi level.", "The resistivity times λ is 56.8 × 10⁻¹⁶ Ω m² along a, 60.2 along b and 110 along c, with a harmonic mean of 69.3."]}, "run_times": {"this_property": ["Our DFT code, r²SCAN single point with band energies, 10 runs (36 atoms, 144 k-points): from 15 s (bands at 46 k-points) to 74 s (bands at 858 k-points) on 16 vCPUs (AMD EPYC), summing to 8.2 min.", "BoltzTraP2, band interpolation and Boltzmann transport, 5 runs (36 atoms, 6 bands): from 2 s (46 irreducible k-points) to 22 s (1,716 irreducible k-points) on 4 vCPUs (AMD EPYC), summing to 35 s.", "Together these used 2.2 vCPU-hours."]}}